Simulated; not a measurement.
{"material": "amorphous Zr₇₃Hf₂₇ oxynitride with 26% N", "family": "amorphous high-κ oxides", "design": {"base": "Zr", "second": "Hf", "second_percent": 27, "third": null, "third_percent": 0, "fourth": null, "fourth_percent": 0, "nitrogen": 26}, "nominal_atomic_percent": {"Hf": 9.75, "N": 16.61, "O": 47.28, "Zr": 26.35}, "method": "One cell of this glass, which learned potentials quenched from the melt and DFT then relaxed. One cell's values scatter about the glass's. Springs kept the hot anions from pairing. So fast a quench leaves more disorder than a real glass has, and the composition may really crystallise or unmix. VASP then calculated the cells in r²SCAN+rVV10 at one k-point, without spin. A cell counts as relaxed if no force is over 0.15 eV/Å. A learned potential proposes how the ions follow a strain or a field, and directions in which it slides are pinned. That can leave one cell's modulus a fifth too high. The moduli are Voigt's averages, an upper bound. Neighbours are counted within 1.32 times the cation's usual distance to its three nearest anions, and their means are over the cations. The mean bond length averages each kind of bond's median. The formation energy is from the elements' crystals and molecules, whose runs had their own cutoff and k-meshes, with no correction. The electrons' responses are plain r²SCAN's. The spectrum is of independent electrons on a finer mesh, with the empty bands raised by HSE06's shift. Tauc's line is fitted where α is 30,000 to 200,000 per cm, and no gap is given where it ends well below the cells' lowest transitions. The index is at 633 nm, from ε∞ in a finite field, with that spectrum's dispersion.", "check_against_measurements": {"summary": "Against measurements on dense films and bulk glasses of oxides and oxynitrides, this method's mean error, and its root-mean-square error in a change, were: density 1% low and 5% (45 cases); Young's modulus 18% low and 21% (29 cases); index 1% high and 3% (34 cases); dielectric constant κ 3% low and 37% (76 cases); Tauc gap 13% low and 23% (31 cases, and 1 with no value). Over amorphous materials of all sorts, they were 1% high and 2% for 50 bond lengths, and 1% high and 13% for 53 coordination numbers. No formation energy or thermal conductivity was compared.", "properties": {"density": {"bar": "met", "least_change_taken_as_resolved": "12%"}, "Young's modulus": {"bar": "missed, with an error in a change of 21% (23% among films), against a bar of 11% and 64% for predicting no change", "least_change_taken_as_resolved": "26%"}, "refractive index": {"bar": "missed, with an error in a change of 4.1% among films, against a bar of 3.5% and 19% for predicting no change", "least_change_taken_as_resolved": "7%"}, "dielectric constant κ": {"bar": "missed, with an error in a change of 37% (45% among films), against a bar of 15% and 90% for predicting no change", "least_change_taken_as_resolved": "57%"}, "Tauc gap": {"bar": "missed, with an error in a change of 23%, against a bar of 9% and 39% for predicting no change", "least_change_taken_as_resolved": "26%"}, "mean bond length": {"bar": "missed, with an error in a change of 2.7% among films, against a bar of 2% and 22% for predicting no change", "least_change_taken_as_resolved": "4%"}, "mean coordination number": {"bar": "missed, with an error in a change of 13% (15% among films), against a bar of 10% and 69% for predicting no change", "least_change_taken_as_resolved": "17%"}}}, "known_limit": "In the comparison with measurements, five of nine films with much La or Zr had a calculated κ of 1.6 to 1.8 times the measured one, though two of LaLuO₃ had a third too little. So a rise in κ that comes from adding either may not be real.", "atoms_in_the_cell": {"Hf": 9, "N": 16, "O": 46, "Zr": 26}, "density_g_per_cm3": 6.302, "youngs_modulus_gpa": 128.623, "mean_coordination": 5.829, "mean_bond_length_angstrom": 2.123, "formation_energy_ev_per_atom": -3.086, "static_dielectric_constant": 21.365, "refractive_index": 2.33, "tauc_gap_ev": 3.626, "bulk_modulus_gpa": 129.223, "shear_modulus_gpa": 48.206, "electronic_dielectric_constant": 5.138, "hse06_gap_between_levels_at_gamma_ev": 3.751, "failures": [], "structure_from_the_learned_potential": {"cubic_cell_side_angstrom": 10.9, "positions_angstrom": {"Hf": [[9.603, 4.894, 2.606], [5.048, 6.961, 7.806], [3.599, 7.397, 4.882], [3.268, 10.781, 3.827], [0.123, 0.254, 3.781], [10.44, 10.445, 8.521], [5.721, 0.253, 1.919], [5.132, 4.894, 10.099], [4.942, 10.233, 7.051]], "N": [[3.864, 6.343, 9.415], [9.16, 4.536, 4.582], [7.591, 7.203, 5.817], [10.808, 9.19, 4.22], [3.78, 4.016, 3.376], [2.601, 8.557, 0.837], [5.276, 1.524, 0.44], [6.322, 5.267, 8.251], [6.866, 1.649, 2.978], [3.716, 3.348, 9.851], [6.018, 0.294, 8.631], [10.642, 8.931, 1.143], [4.176, 1.398, 2.894], [5.396, 7.167, 3.622], [2.821, 6.955, 2.992], [8.661, 6.622, 9.614]], "O": [[8.969, 3.205, 1.36], [1.515, 5.125, 8.012], [2.675, 9.216, 5.116], [1.065, 4.267, 4.89], [5.055, 8.39, 6.034], [0.862, 2.701, 7.026], [0.338, 3.676, 2.349], [0.201, 3.74, 10.182], [7.634, 0.275, 0.576], [7.739, 2.57, 9.551], [9.016, 0.525, 7.489], [2.999, 10.772, 10.272], [1.819, 1.702, 1.015], [7.563, 5.436, 2.431], [9.621, 6.255, 1.04], [1.158, 6.651, 10.195], [7.792, 9.86, 3.359], [0.863, 9.158, 9.556], [5.411, 9.469, 0.483], [4.219, 0.568, 5.487], [5.444, 3.914, 1.227], [8.601, 3.369, 7.08], [3.5, 3.033, 6.138], [6.703, 10.28, 5.762], [3.472, 0.577, 7.83], [7.192, 4.644, 10.695], [9.675, 1.475, 4.795], [10.827, 0.686, 10.2], [5.465, 6.464, 0.869], [10.235, 8.537, 7.366], [4.766, 9.639, 3.061], [1.728, 6.873, 5.733], [4.078, 5.955, 6.278], [1.688, 10.322, 2.591], [1.709, 1.147, 4.576], [3.9, 8.784, 8.205], [6.605, 1.979, 5.913], [9.108, 5.73, 7.3], [8.931, 9.345, 9.426], [6.114, 4.321, 4.673], [10.175, 0.661, 2.03], [6.549, 8.317, 8.483], [0.223, 6.295, 3.025], [0.91, 10.588, 6.933], [7.785, 8.489, 0.732], [2.476, 4.592, 1.062]], "Zr": [[6.651, 8.481, 4.652], [10.242, 3.256, 5.715], [3.65, 2.822, 1.433], [8.225, 4.665, 8.857], [4.377, 8.004, 1.752], [4.855, 2.602, 4.613], [7.123, 2.685, 0.712], [2.67, 8.126, 9.76], [10.33, 7.631, 10.447], [0.791, 8.68, 5.943], [8.463, 7.63, 7.753], [4.223, 1.287, 9.608], [2.207, 1.372, 6.543], [1.041, 8.121, 2.589], [7.673, 0.833, 4.567], [7.649, 6.481, 0.629], [2.338, 4.767, 6.359], [5.538, 5.24, 2.936], [6.849, 9.737, 9.992], [7.689, 5.133, 5.793], [8.896, 9.941, 1.634], [1.395, 10.519, 0.466], [10.811, 2.437, 0.708], [1.931, 4.717, 9.908], [7.477, 1.624, 7.774], [1.905, 5.003, 2.993]]}}, "structure_relaxed_by_dft": {"cubic_cell_side_angstrom": 10.917, "positions_angstrom": {"Hf": [[9.629, 4.896, 2.598], [5.053, 6.972, 7.801], [3.597, 7.411, 4.901], [3.278, 10.802, 3.837], [0.136, 0.253, 3.788], [10.461, 10.462, 8.538], [5.739, 0.242, 1.929], [5.132, 4.912, 10.125], [4.956, 10.243, 7.072]], "N": [[3.878, 6.374, 9.442], [9.198, 4.537, 4.585], [7.581, 7.218, 5.849], [10.814, 9.211, 4.236], [3.783, 4.035, 3.405], [2.602, 8.587, 0.869], [5.273, 1.515, 0.456], [6.306, 5.281, 8.278], [6.916, 1.663, 2.948], [3.722, 3.364, 9.874], [6.023, 0.302, 8.652], [10.667, 8.948, 1.155], [4.216, 1.407, 2.927], [5.4, 7.178, 3.613], [2.825, 6.97, 2.997], [8.671, 6.635, 9.629]], "O": [[8.996, 3.207, 1.339], [1.519, 5.124, 8.022], [2.667, 9.221, 5.104], [1.069, 4.261, 4.886], [5.057, 8.401, 6.026], [0.876, 2.717, 7.026], [0.343, 3.674, 2.345], [0.216, 3.741, 10.201], [7.65, 0.286, 0.56], [7.736, 2.578, 9.554], [9.035, 0.541, 7.52], [3.003, 10.742, 10.275], [1.848, 1.692, 1.01], [7.591, 5.427, 2.429], [9.634, 6.272, 1.038], [1.165, 6.675, 10.212], [7.789, 9.889, 3.36], [0.851, 9.171, 9.582], [5.451, 9.459, 0.494], [4.201, 0.562, 5.515], [5.44, 3.921, 1.227], [8.602, 3.388, 7.063], [3.51, 3.042, 6.162], [6.698, 10.298, 5.772], [3.488, 0.575, 7.854], [7.202, 4.65, 10.715], [9.691, 1.466, 4.79], [10.847, 0.684, 10.211], [5.487, 6.466, 0.882], [10.24, 8.56, 7.383], [4.76, 9.653, 3.064], [1.724, 6.882, 5.727], [4.069, 5.965, 6.292], [1.692, 10.341, 2.608], [1.716, 1.139, 4.594], [3.875, 8.789, 8.182], [6.595, 1.981, 5.917], [9.091, 5.757, 7.312], [8.938, 9.36, 9.431], [6.151, 4.313, 4.666], [10.226, 0.656, 2.016], [6.539, 8.355, 8.473], [0.216, 6.301, 3.019], [0.915, 10.606, 6.957], [7.841, 8.507, 0.728], [2.487, 4.603, 1.066]], "Zr": [[6.659, 8.496, 4.66], [10.263, 3.242, 5.718], [3.65, 2.816, 1.448], [8.218, 4.677, 8.871], [4.394, 8.011, 1.755], [4.858, 2.612, 4.648], [7.138, 2.685, 0.715], [2.682, 8.169, 9.782], [10.339, 7.645, 10.466], [0.788, 8.69, 5.967], [8.461, 7.66, 7.764], [4.21, 1.283, 9.642], [2.222, 1.367, 6.563], [1.042, 8.138, 2.617], [7.682, 0.854, 4.567], [7.664, 6.492, 0.627], [2.33, 4.766, 6.361], [5.558, 5.234, 2.939], [6.878, 9.761, 10.003], [7.72, 5.139, 5.791], [8.917, 9.969, 1.64], [1.395, 10.526, 0.483], [10.832, 2.431, 0.706], [1.931, 4.746, 9.922], [7.48, 1.628, 7.784], [1.911, 5.015, 2.989]]}}, "run_times": ["melt and quench on the learned potential PET-MAD-S 1.6 (with VASP's single points, to correct its pressure), 6 runs (97 to 105 atoms): 6,334 to 11,297 s each on 4 vCPUs (AMD EPYC).", "r²SCAN+rVV10 relaxation in VASP, 6 runs (97 to 105 atoms): 307 to 902 s each on 16 vCPUs (AMD EPYC, Intel Xeon).", "r²SCAN response to a field in VASP, 4 runs (97 atoms): 846 to 2,171 s each on 16 vCPUs (AMD EPYC, Intel Xeon).", "r²SCAN+rVV10 force constants in VASP, 4 runs (97 atoms): 400 to 903 s each on 16 vCPUs (AMD EPYC, Intel Xeon).", "r²SCAN+rVV10 elastic constants in VASP, 6 runs (97 to 105 atoms): 472 to 1,446 s each on 16 vCPUs (AMD EPYC, Intel Xeon).", "HSE06 levels in VASP, 4 runs (97 atoms): 194 to 308 s each on 16 vCPUs (AMD EPYC, Intel Xeon).", "r²SCAN optical spectrum in VASP, 4 runs (97 atoms): 423 to 1,314 s each on 16 vCPUs (AMD EPYC, Intel Xeon)."]}